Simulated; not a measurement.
{"formula": "Ti6GeN", "space_group": "R-3m", "property": "optical response and colour of a metal", "method": {"name": "r²SCAN", "program": "dft", "known_error": "In our tests on 21 metals, its reflectance near 633 nm missed the measured one by 4 percentage points in the median, but by 19 to 28 in copper, TiN and AuAl₂, and in an earlier test by 38 in VN."}, "notes": ["The spectrum is that of independent particles, without local fields or spin–orbit coupling. The free electrons' damping isn't calculated, but taken as 0.1 eV. The transitions between bands are smeared by 0.1 eV, and their lifetimes, which would smooth peaks and dips, are left out.", "A reflectance is a flat surface's at normal incidence, and the colour is that of its mirror reflection in daylight. They and ε are means over polarisations. The film is free-standing and has that mean ε, and the sunlight is AM1.5G. The sphere is far smaller than the wavelength, and a value for a range is a mean over photon energy.", "The lowest plasmon is taken as the first energy at which ε₁ rises through zero with an ε₂ under 2, or under 5 if that zero is sharp. The strongest peak of energy loss can lie far higher. Over 8 eV ε₁ often grazes zero, so the plasmon can be many eV wide, and another zero could have counted. Its energy hasn't been tested against measurement."], "structure": {"cell": {"a": 7.839, "c": 6.857}, "sites": [["Ti", "18h", 0.1299, 0.8701, 0.651], ["Ge", "3a", 0, 0, 0], ["N", "3b", 0, 0, 0.5]], "relaxed_in": "r²SCAN", "starting_structure": "a calculated one from the Alexandria database"}, "values": {"unscreened_plasma_energy_of_free_electrons_eV": 2.49, "least_unscreened_plasma_energy_over_polarisations_eV": 2.17, "polarisation_of_plasmon_and_onset": "along c", "lowest_plasmon_eV": 17.17, "interband_onset_eV": null, "reflectance_percent": {"450 nm": 54, "550 nm": 61, "633 nm": 56, "650 nm": 55}, "permittivity_at_633_nm": {"ε1": 8.8, "ε2": 29}, "interband_ε2": {"0.5 eV": 37, "0.75 eV": 35, "1 eV": 32, "1.25 eV": 27, "1.5 eV": 27, "2 eV": 31, "3 eV": 13, "5 eV": 7.9}, "colour_CIELAB": {"L*": 82, "a*": -5, "b*": 6, "C*": 8}, "sunlight_absorbed_by_an_opaque_piece_percent": 44, "daylight_through_a_10_nm_film_percent": 16, "width_of_hyperbolic_range_eV": 0.0, "absorption_of_a_small_sphere_in_water_um2_per_um3": {"400 to 700 nm": 14, "700 to 1350 nm": 4.1}, "mean_interband_ε2_from_800_to_2500_nm": 31}, "ground_state": {"method": "r²SCAN", "program": "dft", "energy_above_hull_meV_per_atom": 84, "magnetic_order": "none"}, "notes_on_the_results": {"notes": ["The free electrons' plasma energy is 2.49 eV (2.2 across c and 3.0 along c). The plasmon is given for light polarised along c, where the crystal conducts best. That polarisation's ε₁ first rises through zero at 0.55 eV, but with an ε₂ of 41 that is too damped to count as a plasmon. The lowest zero that is sharp, or has little loss, is the plasmon at 17.17 eV.", "For light polarised along c, the ε₂ of the transitions between bands is already over 1 at 0.3 eV, the lowest energy that is looked at, so no onset is given. A clear window, in which it stays under 1 just above the plasmon, is looked for only where the plasmon lies under 5 eV.", "At 633 nm, depending on the polarisation, it reflects 54% across c and 60% along c, a contrast of 7 points by the unrounded values.", "The absorption of a small sphere of it in water has no strong, clear peak between 0.5 and 5 eV, but rises to 55 μm² per μm³ by 5 eV. The sphere's plasmon needs ε₁ near −3.5 and a small ε₂.", "From 4.45 eV to 5.34 eV, ε₁ is negative for one polarisation and positive for another, and that is the widest of several such stretches. But to count as hyperbolic it has to be larger in size than ε₂ in both, and no such range is 0.05 eV wide. Within that stretch it comes nearest at 5.08 eV, where ε is 2.1 + 8.7i across c and −3.4 + 7.2i along c."]}, "run_times": {"this_property": ["r²SCAN single point with independent-particle optics (8 atoms, 540 k-points, 68 empty bands): 13 min on 4 vCPUs (AMD EPYC)."]}}